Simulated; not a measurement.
{"formula": "AgBi3O2(PO4)2", "space_group": "P1", "property": "point defect", "of": {"defect": "interstitial Bi"}, "method": {"name": "HSE06 supercell at one k-point, with the atoms held where r²SCAN left them after a search in PBEsol, and corrected for its size", "program": "VASP 6.6.1, with our DFT code for the band gap and the permittivities, and pydefect 0.10.1 for the correction"}, "notes": ["Charges from +3 to +1 were calculated, in a supercell of 80 atoms whose images lie 10.8 Å apart. There, at one mean-value k-point, away from Γ, VASP relaxed twelve defect structures with PBEsol, and then, with r²SCAN, the best at each charge that the defect held. A relaxation stops, often at its first step in the second functional, once it is predicted to gain under 4 meV more in the first or 8 meV in the second, and that gain is counted. One that runs out of steps may have up to 50 meV left. The size correction (after Kumagai and Oba) uses a static permittivity of 17 to 32 by axis.", "The search stops at a charge of +3, though the defect has more electrons to lose. So a level may be missing where the Fermi level is low.", "In such a compound of Bi, HSE06's gap may be too wide as well as too narrow, and the levels' depths err with it.", "The remaining notes are on the crystal's structure and ground state.", "r²SCAN puts Cu's and Ag's filled d levels too high, so such a compound's gap is typically 0.8 to 1.5 eV too narrow, and can close.", "With spin–orbit coupling a gap in r²SCAN is usually too narrow, so it needn't be nearer the real one than the gap without."], "caution": "Some of these results are doubtful; see the notes after them.", "structure": {"cell": {"a": 5.673, "b": 6.636, "c": 6.885, "alpha": 105.64, "beta": 109.56, "gamma": 99.34}, "sites": [["Ag", "1a", 0, 0, 0], ["Bi", "1a", 0.18, 0.5857, 0.072], ["Bi", "1a", 0.4304, 0.1922, 0.7336], ["Bi", "1a", 0.7499, 0.4104, 0.327], ["P", "1a", 0.3911, 0.6506, 0.6555], ["P", "1a", 0.8098, 0.9665, 0.4295], ["O", "1a", 0.2112, 0.6411, 0.4251], ["O", "1a", 0.2132, 0.5123, 0.7303], ["O", "1a", 0.3527, 0.3189, 0.064], ["O", "1a", 0.5036, 0.8876, 0.8157], ["O", "1a", 0.5965, 0.0818, 0.4408], ["O", "1a", 0.6054, 0.5406, 0.6436], ["O", "1a", 0.6696, 0.7254, 0.2754], ["O", "1a", 0.8249, 0.3502, 0.0138], ["O", "1a", 0.9751, 0.0839, 0.3334], ["O", "1a", 0.9912, 0.9746, 0.6555]], "relaxed_in": "r²SCAN", "starting_structure": "a guess, made by putting other elements into another crystal's structure, and relaxing or resizing it with learned potentials"}, "values": {"host_band_gap_eV": 3.72, "stable_charges": null, "transition_levels": [{"charges": "+3/+1", "above_valence_band_eV": 2.21, "below_conduction_band_eV": 1.51}, {"charges": "+1/0", "above_valence_band_eV": null, "below_conduction_band_eV": null}]}, "ground_state": {"method": "r²SCAN", "program": "our DFT code", "energy_above_hull_meV_per_atom": 5, "magnetic_order": "none"}, "notes_on_the_results": {"notes": ["VASP then ran HSE06 on three of the defect's structures and on the perfect cell, with the atoms held. Those are the states that were stable in r²SCAN or might become so, and the hybrid hasn't tested any other charge. The valence-band top is the perfect cell's highest level, moved by r²SCAN's step from its k-point to the true top, and the gap of 3.7 eV is HSE06's by our DFT code. These values leave out spin–orbit coupling, which narrows the ground state's gap by 0.46 eV.", "The study in r²SCAN has these doubts. No charge more negative than +1 was calculated. The defect may rearrange again to take more carriers, so which of those are stable isn't known. The hybrid ran only on its structures, so a level beside a charge of 0 isn't settled here either.", "As the Fermi level rises through the gap, the defect's charge seems to go from +3 to +1, then 0. (+3/+1) lies 2.21 eV above the valence-band top and 1.51 eV below the conduction-band bottom. It takes more than one electron at once (negative U), and there the charge +2 lies 0.45 eV higher. (+1/0) isn't settled: at a charge of 0, its electron might trap itself in so polar a crystal, and no distortion that would trap it was calculated. It isn't known whether the defect can turn negative.", "Counting from the valence-band top, the study from r²SCAN's energies, in the same gap, has (+3/+1) at 2.19 eV; (+1/0) not settled. Not all of that study's levels are settled.", "At a charge of +3, it has 5 O at 2.11 to 2.56 Å, and one Ag atom has moved 2.5 Å away from it. At a charge of +1, it has 4 O at 2.27 to 2.70 Å and 1 Ag at 2.59 Å, and one Ag atom has moved 1.3 Å away from it.", "Only its likeliest places were calculated, so a lower one may have been missed. At a charge of +3 it has pushed one Ag so far that it may have taken that atom's site, and left that atom as the interstitial. The two may then cost less apart. Only the nearest neighbours are listed, so longer bonds may be left out."], "on_the_method": {"known_error": "This sort of defect wasn't checked systematically, but donors' levels deeper than 0.1 eV were 0.3 eV from measured ones on average, and anion vacancies' 0.5 eV."}}, "run_times": {"this_property": ["Our DFT code, r²SCAN single point (16 atoms, 48 k-points): 19 s on 4 vCPUs (AMD EPYC).", "Our DFT code, HSE06 single point with band energies (16 atoms, 48 k-points, bands at 3 k-points): 3.0 min on 16 vCPUs (AMD EPYC).", "Our DFT code, r²SCAN single point with band energies (16 atoms, 100 k-points, bands at 4 k-points): 12 s on 16 vCPUs (AMD EPYC).", "Our DFT code, r²SCAN DFPT Γ-point phonons, permittivity and Born charges with their ground state (16 atoms, 80 k-points, further k-points of its own for the field's response): 92 s on 16 vCPUs (AMD EPYC).", "pydefect, finite-size charge corrections, 18 runs: 2 to 4 s each on 4 vCPUs (AMD EPYC), summing to 50 s.", "Its runs, timed or not, include those on the perfect crystal, and the semilocal search for the defect's structures."]}}